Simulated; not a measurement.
{"formula": "Mg3ZnO4", "space_group": "Pmmm", "property": "quasiparticle band gap", "method": {"name": "G₀W₀ from r²SCAN with the DFT code's correction for the incomplete basis and the self-energy's off-diagonal terms, without phonons or spin–orbit coupling, but for the values that name the coupling", "program": "The DFT code, with the basis correction and the off-diagonal terms from", "known_error": "In our tests on 8 compounds of Zn, G₀W₀ from r²SCAN with the basis correction and the self-energy's diagonal alone missed 4 measured band gaps by 0.3 eV on average (by 11% in the median) and by 0.6 at worst, and was too wide in 3 and too narrow in 1. It lay from 0.13 eV below to 1.20 eV above the 4 measured optical gaps, which excitons can lower, and differed from them by 18% in the median. Spin–orbit coupling was included in those tests. This record also has the off-diagonal terms, which usually narrow the gaps of Zn's oxides. With them and with spin–orbit coupling, in 3 compounds of Zn, G₀W₀ from r²SCAN missed 3 measured band gaps by 0.2 eV on average (by 9% in the median) and by 0.3 at worst, and was too wide in 2 and too narrow in 1."}, "notes": ["For the gap with spin–orbit coupling, each band edge is moved as the coupling moves it in r²SCAN.", "Excitons absorb light below this gap: by some tens of meV in a covalent semiconductor, by up to several tenths of an eV in an oxide, and by 1 to 4 eV where molecular ions or separate groups, such as NO₂⁻ or VO₄³⁻, hold them.", "Coordinates of k are in the reciprocal axes of the conventional cell."], "structure": {"cell": {"a": 2.988, "b": 4.219, "c": 5.968}, "sites": [["Mg", "1a", 0, 0, 0], ["Mg", "2t", 0.5, 0.5, 0.2501], ["Zn", "1c", 0, 0, 0.5], ["O", "1e", 0, 0.5, 0], ["O", "1g", 0, 0.5, 0.5], ["O", "2s", 0.5, 0, 0.2447]], "relaxed_in": "r²SCAN", "starting_structure": "a calculated one from the Alexandria database"}, "values": {"band_gap_eV": 6.11, "gap_type": "indirect", "valence_top_at": "near k = (0.17, 0.5, 0.5)", "conduction_bottom_at": "Γ", "least_direct_gap_eV": 6.59, "least_direct_gap_at": "Γ", "numerical_error_eV": 0.25, "quasiparticle_weight_at_valence_top": 0.8, "quasiparticle_weight_at_conduction_bottom": 0.85, "gap_between_the_same_states_in_r²SCAN_eV": 3.76, "gap_between_the_same_states_with_bare_exchange_eV": 14.1, "band_gap_with_spin_orbit_eV": 6.1, "least_direct_gap_with_spin_orbit_eV": 6.59}, "ground_state": {"method": "r²SCAN", "program": "dft", "energy_above_hull_meV_per_atom": 23, "band_gap_eV": 3.76, "magnetic_order": "none"}, "notes_on_the_results": {"notes": ["On 96 k-points, with the screening and the empty bands cut off at 100 eV, G₀W₀'s gap is an unconverged 5.66 eV between the two states that form the edges with the basis correction, but before the bands mix. Extrapolating the mesh, from 32 and 96 points, changes that by +0.01 eV. The DFT code's own correction for the incomplete basis, taken from two further runs on that finer mesh, one without it and one with it and with the program's own choice of bands and screening cutoff, changes it by +0.55 eV. The self-energy's off-diagonal terms, which let the bands mix, are from one more run on that mesh, and change the gap by −0.11 eV. The numerical error is about ±0.25 eV, mostly from the basis. The basis's share of that error isn't measured for this crystal, but is taken as 40% of the correction, and at least 0.25 eV. That of the mixing isn't estimated, and is left out.", "Where r²SCAN mixes Zn's filled 3d levels into the valence top, the off-diagonal terms can undo part of that and raise the top, though no second code has checked by how much.", "The weights Z, the gaps between the same states and any remark on the bands' order are for the states before they mix.", "The compact d levels of Zn converge very slowly with the basis in GW, so where they form a band edge, the gap rests on the DFT code's correction for that basis, and may be off by a few tenths of an eV. Its accuracy isn't established for Zn, where the error may be larger.", "Spin–orbit coupling changes r²SCAN's gap by under 0.02 eV.", "The quasiparticle equation is linearised, but for the off-diagonal terms' effect, which is the difference between its roots with and without them. The weights Z are from the runs without the basis correction.", "The DFT code gives the quasiparticle levels and their correction for the basis, and our own scripts extrapolate them in k-points and interpolate them onto a denser mesh of k-points."]}, "run_times": {"this_property": ["G₀W₀@r²SCAN quasiparticle energies with their ground state, 2 runs (8 atoms, 204 bands, 100 eV screening cutoff): 10 s (32 k-points) and 24 s (96 k-points) on 4 vCPUs (AMD EPYC).", "r²SCAN single point with band energies, 2 runs (8 atoms, 120 k-points): 5 s (bands at 30 k-points) and 5 s (bands at 2 k-points) on 4 vCPUs (AMD EPYC).", "G₀W₀@r²SCAN quasiparticle energies without the basis correction, with their ground state (8 atoms, 96 k-points, 204 bands, 100 eV screening cutoff): 21 s on 4 vCPUs (AMD EPYC).", "G₀W₀@r²SCAN quasiparticle energies with the basis correction, with their ground state (8 atoms, 96 k-points, 153 bands, 100 eV screening cutoff): 25 s on 4 vCPUs (AMD EPYC).", "G₀W₀@r²SCAN quasiparticle energies with the basis correction and off-diagonal terms, with their ground state (8 atoms, 96 k-points, 153 bands, 100 eV screening cutoff): 50 s on 4 vCPUs (Intel Xeon).", "r²SCAN+SOC single point with band energies (8 atoms, 120 k-points, with a search for the band edges over many further k-points): 8 s on 16 vCPUs (AMD EPYC).", "Together these used 11 vCPU-minutes."]}}